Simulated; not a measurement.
{"formula": "Y2MgHfO6", "space_group": "P2_1/c", "property": "band gap", "method": {"name": "HSE06, without phonons or spin–orbit coupling, but for the values that name the coupling", "program": "dft"}, "notes": ["The change that spin–orbit coupling makes to the gap is from HSE06 made self-consistent with it.", "Coordinates of k are in the reciprocal axes of the conventional cell."], "values": {"band_gap_eV": 6.41, "gap_type": "indirect", "valence_top_at": "Γ", "conduction_bottom_at": "zone-boundary point k = (0.5, 0, 0)", "least_direct_gap_eV": 6.7, "least_direct_gap_at": "zone-boundary point k = (0.5, 0, 0)", "band_gap_with_spin_orbit_eV": 6.4, "least_direct_gap_with_spin_orbit_eV": 6.68}, "structure": {"cell": {"a": 5.397, "b": 5.677, "c": 9.487, "beta": 123.67}, "sites": [["Y", "4e", 0.225, 0.0629, 0.7466], ["Mg", "2a", 0, 0, 0], ["Hf", "2d", 0.5, 0, 0.5], ["O", "4e", 0.1295, 0.1941, 0.4373], ["O", "4e", 0.2372, 0.6985, 0.4295], ["O", "4e", 0.3808, 0.0547, 0.2526]], "relaxed_in": "r²SCAN", "starting_structure": "a guess, made by putting other elements into a known structure and scaling its cell"}, "ground_state": {"method": "r²SCAN", "program": "dft", "energy_above_hull_meV_per_atom": 37, "band_gap_eV": 5.32, "band_gap_with_spin_orbit_eV": 5.31, "magnetic_order": "none"}, "notes_on_the_results": {"on_the_method": {"known_error": "In our tests on 19 crystals other than halides to which it gave over 6 eV, HSE06 missed the measured gap, mostly an edge of absorption, by 0.65 eV on average, and was usually too narrow."}}, "run_times": {"this_property": ["HSE06 single point with band energies, 2 runs (20 atoms): 17 s (18 k-points, bands at 1 k-point) and 28 s (24 k-points, bands at 5 k-points) on 16 vCPUs (AMD EPYC).", "HSE06+SOC single point with band energies (20 atoms, 18 k-points, bands at 1 k-point): 65 s on 32 vCPUs (AMD EPYC).", "Together these used 47 vCPU-minutes."]}}